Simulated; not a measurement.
{"material": "amorphous Si₅₇Ge₄₃ oxide", "family": "silicate glasses and oxynitrides", "design": {"base": "Si", "second": "Ge", "second_percent": 43, "third": null, "third_percent": 0, "fourth": null, "fourth_percent": 0, "nitrogen": 0}, "nominal_atomic_percent": {"Ge": 14.33, "O": 66.67, "Si": 19.0}, "method": "One cell of this glass, which learned potentials quenched from the melt and DFT then relaxed. One cell's values scatter about the glass's. Springs kept the hot anions from pairing. So fast a quench leaves more disorder than a real glass has, and the composition may really crystallise or unmix. VASP then calculated the cells in r²SCAN+rVV10 at one k-point, without spin. A cell counts as relaxed if no force is over 0.15 eV/Å. A learned potential proposes how the ions follow a strain or a field, and directions in which it slides are pinned. That can leave one cell's modulus a fifth too high. The moduli are Voigt's averages, an upper bound. Neighbours are counted within 1.32 times the cation's usual distance to its three nearest anions, and their means are over the cations. The mean bond length averages each kind of bond's median. The formation energy is from the elements' crystals and molecules, whose runs had their own cutoff and k-meshes, with no correction. The electrons' responses are plain r²SCAN's. The spectrum is of independent electrons on a finer mesh, with the empty bands raised by HSE06's shift. Tauc's line is fitted where α is 30,000 to 200,000 per cm, and no gap is given where it ends well below the cells' lowest transitions. The index is at 633 nm, from ε∞ in a finite field, with that spectrum's dispersion.", "check_against_measurements": {"summary": "Against measurements on dense films and bulk glasses of oxides and oxynitrides, this method's mean error, and its root-mean-square error in a change, were: density 1% low and 5% (45 cases); Young's modulus 18% low and 21% (29 cases); index 1% high and 3% (34 cases); dielectric constant κ 3% low and 37% (76 cases); Tauc gap 13% low and 23% (31 cases, and 1 with no value). Over amorphous materials of all sorts, they were 1% high and 2% for 50 bond lengths, and 1% high and 13% for 53 coordination numbers. No formation energy or thermal conductivity was compared.", "properties": {"density": {"bar": "met", "least_change_taken_as_resolved": "12%"}, "Young's modulus": {"bar": "missed, with an error in a change of 21% (23% among films), against a bar of 11% and 64% for predicting no change", "least_change_taken_as_resolved": "26%"}, "refractive index": {"bar": "missed, with an error in a change of 4.1% among films, against a bar of 3.5% and 19% for predicting no change", "least_change_taken_as_resolved": "7%"}, "dielectric constant κ": {"bar": "missed, with an error in a change of 37% (45% among films), against a bar of 15% and 90% for predicting no change", "least_change_taken_as_resolved": "57%"}, "Tauc gap": {"bar": "missed, with an error in a change of 23%, against a bar of 9% and 39% for predicting no change", "least_change_taken_as_resolved": "26%"}, "mean bond length": {"bar": "missed, with an error in a change of 2.7% among films, against a bar of 2% and 22% for predicting no change", "least_change_taken_as_resolved": "4%"}, "mean coordination number": {"bar": "missed, with an error in a change of 13% (15% among films), against a bar of 10% and 69% for predicting no change", "least_change_taken_as_resolved": "17%"}}}, "atoms_in_the_cell": {"Ge": 14, "O": 66, "Si": 19}, "density_g_per_cm3": 2.695, "youngs_modulus_gpa": 55.22, "mean_coordination": 4.03, "mean_bond_length_angstrom": 1.674, "formation_energy_ev_per_atom": -2.455, "static_dielectric_constant": 4.338, "refractive_index": 1.496, "tauc_gap_ev": 5.635, "bulk_modulus_gpa": 36.88, "shear_modulus_gpa": 22.08, "electronic_dielectric_constant": 2.209, "hse06_gap_between_levels_at_gamma_ev": 5.735, "failures": [], "structure_from_the_learned_potential": {"cubic_cell_side_angstrom": 11.736, "positions_angstrom": {"Ge": [[7.018, 8.85, 4.219], [1.611, 5.633, 2.627], [9.495, 1.161, 1.525], [10.278, 6.064, 9.221], [3.061, 3.614, 6.312], [5.897, 11.401, 8.638], [7.706, 9.588, 1.494], [4.795, 3.042, 0.792], [0.308, 4.211, 10.729], [3.056, 5.216, 11.356], [8.32, 5.963, 4.167], [6.268, 4.051, 6.014], [1.0, 1.67, 4.46], [4.132, 4.165, 3.536]], "O": [[6.232, 7.786, 10.188], [6.49, 1.257, 3.213], [10.66, 5.29, 10.762], [0.875, 1.831, 2.726], [1.798, 0.176, 4.795], [4.515, 4.495, 5.615], [6.332, 3.825, 1.174], [7.88, 3.05, 9.15], [10.045, 5.945, 4.208], [10.151, 0.035, 0.356], [7.259, 0.634, 8.18], [10.129, 9.482, 7.306], [7.897, 10.362, 4.448], [10.268, 7.771, 9.438], [9.448, 0.467, 3.127], [4.562, 0.686, 9.076], [1.914, 3.003, 5.138], [2.206, 1.827, 9.243], [2.358, 5.957, 1.076], [9.345, 0.998, 9.745], [5.459, 10.372, 7.309], [3.594, 3.573, 1.946], [9.32, 1.898, 7.212], [11.167, 3.736, 6.78], [0.652, 6.961, 3.258], [6.4, 4.599, 7.642], [7.93, 5.64, 2.491], [9.257, 9.74, 2.336], [2.577, 0.079, 7.374], [5.49, 5.24, 3.19], [0.103, 1.317, 7.665], [6.433, 2.341, 5.69], [4.185, 6.348, 10.673], [5.514, 9.128, 4.991], [6.113, 6.359, 0.721], [6.618, 5.191, 10.148], [10.334, 2.668, 1.646], [0.35, 4.414, 2.625], [11.135, 1.686, 5.184], [5.114, 0.102, 5.132], [4.37, 2.472, 4.105], [2.011, 4.558, 7.322], [7.813, 7.468, 4.907], [0.756, 10.105, 6.424], [1.717, 5.11, 10.261], [7.969, 9.13, 11.591], [3.868, 2.401, 7.247], [8.757, 5.492, 8.585], [3.303, 10.004, 5.739], [6.664, 10.989, 1.5], [11.615, 3.071, 9.496], [8.109, 9.143, 8.932], [3.976, 3.699, 11.139], [5.237, 1.361, 0.828], [6.809, 8.481, 2.513], [10.471, 10.461, 4.772], [0.794, 3.226, 0.363], [7.886, 1.524, 0.994], [11.62, 5.884, 8.133], [6.188, 10.451, 10.065], [11.143, 8.068, 5.335], [0.162, 0.533, 10.216], [10.287, 10.281, 9.863], [2.798, 5.259, 3.86], [0.539, 5.766, 5.569], [7.631, 4.701, 5.156]], "Si": [[2.067, 10.972, 6.089], [4.878, 10.372, 5.795], [0.462, 4.961, 6.949], [5.608, 1.519, 4.539], [11.052, 9.532, 5.972], [9.306, 10.691, 3.683], [6.563, 0.854, 1.644], [0.608, 1.664, 9.17], [10.389, 0.014, 10.489], [7.439, 4.584, 8.897], [3.31, 1.231, 8.232], [10.831, 2.169, 6.705], [9.727, 9.166, 8.844], [11.434, 6.696, 4.561], [6.473, 5.283, 1.882], [0.167, 3.018, 1.854], [8.447, 1.648, 8.571], [7.11, 9.125, 10.204], [5.793, 6.396, 10.863]]}}, "structure_relaxed_by_dft": {"cubic_cell_side_angstrom": 11.711, "positions_angstrom": {"Ge": [[7.01, 8.821, 4.222], [1.611, 5.634, 2.623], [9.468, 1.171, 1.516], [10.239, 6.051, 9.201], [3.052, 3.61, 6.296], [5.887, 11.374, 8.634], [7.705, 9.551, 1.493], [4.777, 3.028, 0.781], [0.295, 4.207, 10.706], [3.043, 5.206, 11.327], [8.314, 5.936, 4.16], [6.257, 4.028, 5.998], [0.997, 1.669, 4.442], [4.131, 4.162, 3.536]], "O": [[6.228, 7.765, 10.159], [6.47, 1.236, 3.198], [10.614, 5.279, 10.747], [0.871, 1.813, 2.706], [1.797, 0.181, 4.8], [4.507, 4.486, 5.595], [6.318, 3.806, 1.17], [7.856, 3.033, 9.144], [10.038, 5.917, 4.208], [10.141, 0.041, 0.36], [7.255, 0.615, 8.164], [10.094, 9.472, 7.287], [7.884, 10.339, 4.449], [10.212, 7.756, 9.418], [9.418, 0.481, 3.119], [4.564, 0.701, 9.07], [1.904, 3.009, 5.118], [2.206, 1.86, 9.218], [2.348, 5.962, 1.066], [9.339, 1.0, 9.727], [5.452, 10.341, 7.307], [3.584, 3.576, 1.941], [9.296, 1.901, 7.196], [11.135, 3.743, 6.755], [0.646, 6.964, 3.245], [6.37, 4.571, 7.63], [7.937, 5.616, 2.479], [9.254, 9.717, 2.342], [2.578, 0.084, 7.377], [5.5, 5.231, 3.191], [0.115, 1.331, 7.627], [6.428, 2.319, 5.672], [4.173, 6.341, 10.648], [5.502, 9.095, 4.985], [6.101, 6.347, 0.722], [6.597, 5.167, 10.137], [10.31, 2.678, 1.63], [0.36, 4.401, 2.628], [11.098, 1.694, 5.152], [5.093, 0.09, 5.13], [4.355, 2.458, 4.096], [2.004, 4.543, 7.321], [7.807, 7.439, 4.914], [0.751, 10.089, 6.435], [1.698, 5.112, 10.23], [7.97, 9.098, 11.562], [3.874, 2.394, 7.218], [8.722, 5.475, 8.556], [3.29, 9.971, 5.744], [6.658, 10.946, 1.49], [11.57, 3.069, 9.47], [8.077, 9.16, 8.903], [3.96, 3.683, 11.097], [5.215, 1.343, 0.812], [6.811, 8.439, 2.514], [10.461, 10.465, 4.767], [0.806, 3.221, 0.357], [7.86, 1.514, 0.973], [11.588, 5.88, 8.121], [6.163, 10.433, 10.073], [11.103, 8.063, 5.321], [0.179, 0.531, 10.182], [10.272, 10.256, 9.847], [2.802, 5.268, 3.851], [0.557, 5.772, 5.56], [7.631, 4.671, 5.151]], "Si": [[2.063, 10.951, 6.095], [4.864, 10.335, 5.794], [0.463, 4.962, 6.937], [5.592, 1.498, 4.527], [11.027, 9.523, 5.964], [9.291, 10.681, 3.683], [6.539, 0.836, 1.628], [0.61, 1.672, 9.139], [10.383, 0.014, 10.47], [7.411, 4.564, 8.882], [3.313, 1.243, 8.223], [10.802, 2.176, 6.674], [9.695, 9.158, 8.822], [11.416, 6.692, 4.553], [6.473, 5.267, 1.875], [0.173, 3.011, 1.845], [8.433, 1.641, 8.556], [7.093, 9.109, 10.186], [5.779, 6.381, 10.84]]}}, "run_times": ["melt and quench on the learned potential PET-MAD-S 1.6 (with VASP's single points, to correct its pressure), 6 runs (99 to 102 atoms): 5,716 to 10,132 s each on 4 vCPUs (AMD EPYC, Intel Xeon).", "r²SCAN+rVV10 relaxation in VASP, 6 runs (99 to 102 atoms): 743 to 1,730 s each on 16 vCPUs (AMD EPYC, Intel Xeon).", "r²SCAN response to a field in VASP, 4 runs (99 to 102 atoms): 1,132 to 2,734 s each on 16 vCPUs (AMD EPYC, Intel Xeon).", "r²SCAN response to a field in VASP (again, by damped steps, as the Born charges had missed their sum rule), 2 runs (99 atoms): 1,848 to 2,620 s each on 16 vCPUs (AMD EPYC, Intel Xeon).", "r²SCAN+rVV10 force constants in VASP, 4 runs (99 to 102 atoms): 1,368 to 1,803 s each on 16 vCPUs (AMD EPYC, Intel Xeon).", "r²SCAN+rVV10 elastic constants in VASP, 6 runs (99 to 102 atoms): 1,894 to 3,106 s each on 16 vCPUs (AMD EPYC, Intel Xeon).", "HSE06 levels in VASP, 4 runs (99 to 102 atoms): 205 to 400 s each on 16 vCPUs (AMD EPYC).", "r²SCAN optical spectrum in VASP, 4 runs (99 to 102 atoms): 648 to 1,313 s each on 16 vCPUs (AMD EPYC, Intel Xeon)."]}